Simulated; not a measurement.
{"formula": "Y3AuAl2", "space_group": "P4/mmm", "property": "optical response and colour of a metal", "method": {"name": "r²SCAN", "program": "dft", "known_error": "In our tests on 21 metals, its reflectance near 633 nm missed the measured one by 4 percentage points in the median, but by 19 to 28 in copper, TiN and AuAl₂, and in an earlier test by 38 in VN."}, "notes": ["The spectrum is that of independent particles, without local fields or spin–orbit coupling. The free electrons' damping isn't calculated, but taken as 0.1 eV. The transitions between bands are smeared by 0.1 eV, and their lifetimes, which would smooth peaks and dips, are left out.", "A reflectance is a flat surface's at normal incidence, and the colour is that of its mirror reflection in daylight. They and ε are means over polarisations. The film is free-standing and has that mean ε, and the sunlight is AM1.5G. The sphere is far smaller than the wavelength, and a value for a range is a mean over photon energy.", "The lowest plasmon is taken as the first energy at which ε₁ rises through zero with an ε₂ under 2, or under 5 if that zero is sharp. The strongest peak of energy loss can lie far higher. Over 8 eV ε₁ often grazes zero, so the plasmon can be many eV wide, and another zero could have counted. Its energy hasn't been tested against measurement."], "structure": {"cell": {"a": 3.526, "c": 11.338}, "sites": [["Y", "1a", 0, 0, 0], ["Y", "2g", 0, 0, 0.3392], ["Au", "1d", 0.5, 0.5, 0.5], ["Al", "2h", 0.5, 0.5, 0.17]], "relaxed_in": "r²SCAN", "starting_structure": "a calculated one from the Alexandria database"}, "values": {"unscreened_plasma_energy_of_free_electrons_eV": 3.54, "least_unscreened_plasma_energy_over_polarisations_eV": 3.47, "polarisation_of_plasmon_and_onset": "none, as they are those of the mean ε", "lowest_plasmon_eV": 12.88, "interband_onset_eV": null, "reflectance_percent": {"450 nm": 55, "550 nm": 60, "633 nm": 57, "650 nm": 57}, "permittivity_at_633_nm": {"ε1": -0.11, "ε2": 23}, "interband_ε2": {"0.5 eV": 32, "0.75 eV": 26, "1 eV": 28, "1.25 eV": 29, "1.5 eV": 29, "2 eV": 23, "3 eV": 13, "5 eV": 5.4}, "plasmonic_quality_−ε1/ε2_at_633_nm": 0.0, "colour_CIELAB": {"L*": 81, "a*": -3, "b*": 3, "C*": 4}, "sunlight_absorbed_by_an_opaque_piece_percent": 42, "daylight_through_a_10_nm_film_percent": 20, "width_of_hyperbolic_range_eV": 0.0, "absorption_of_a_small_sphere_in_water_um2_per_um3": {"400 to 700 nm": 15, "700 to 1350 nm": 4.6}, "mean_interband_ε2_from_800_to_2500_nm": 29}, "ground_state": {"method": "r²SCAN", "program": "dft", "energy_above_hull_meV_per_atom": 63, "magnetic_order": "none"}, "notes_on_the_results": {"notes": ["The free electrons' plasma energy is 3.54 eV (3.5 across c and 3.7 along c). The mean ε₁ first rises through zero at 0.74 eV, but with an ε₂ of 30 that is too damped to count as a plasmon. The lowest zero that is sharp, or has little loss, is the plasmon at 12.88 eV.", "Up to 8 eV, the mean ε₂ of the transitions between bands has a local peak of 6.7 at 6.4 eV. It is already over 1 at 0.3 eV, the lowest energy that is looked at, so no onset is given. A clear window, in which it stays under 1 just above the plasmon, is looked for only where the plasmon lies under 5 eV.", "At 633 nm, by axis, ε is 2.6 + 24i across c and −5.5 + 22i along c. Depending on the polarisation, it reflects 55% across c and 61% along c, a contrast of 6 points.", "The absorption of a small sphere of it in water has no strong, clear peak between 0.5 and 5 eV, but rises to 78 μm² per μm³ by 5 eV. The sphere's plasmon needs ε₁ near −3.5 and a small ε₂.", "From 4.88 eV to 6.07 eV, ε₁ is negative for one polarisation and positive for another, and that is the widest of several such stretches. But to count as hyperbolic it has to be larger in size than ε₂ in both, and no such range is 0.05 eV wide. Within that stretch it comes nearest at 5.44 eV, where ε is −1.4 + 4.9i across c and 1.4 + 5.1i along c."]}, "run_times": {"this_property": ["r²SCAN single point with independent-particle optics (6 atoms, 432 k-points, 86 bands, k·p interpolation between the k-points): 57 s on 4 vCPUs (AMD EPYC)."]}}